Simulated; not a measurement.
{"series": "HiPr-amd* → iPr-amd* + H* (HiPr-amd is N,N'-diisopropylacetamidine, C8H18N2) (iPr-amd is N,N'-diisopropylacetamidinate, C8H17N2), on the clean faces of conductors", "what_changes": "the face", "about": "These values are gathered from the members' own records, and the series may have further members that aren't given here. A pair of members is compared in the methods that have both. The methods disagree on it if two put it in opposite orders, each by more than any stated margin, and it's otherwise too close to tell if one is within that margin. Signs are counted likewise. A percentage is null where the mean size is within the margin. Agreement between methods doesn't show that they're right.", "quantities": [{"quantity": "the reaction's energy, in eV", "methods_and_checks": ["Plane-wave PAW DFT. rev-vdW-DF2 made the structures and vibrations, from starts that learned potentials proposed, and r²SCAN+rVV10, optB88-vdW and RPBE are single points on those structures. optB88-vdW is close kin to rev-vdW-DF2, so their agreement shows little, and RPBE has no dispersion, so it binds large fragments too weakly. A star marks what is adsorbed. Each fragment is alone in its cell on a clean face, where a film that grows is crowded and rough. Energies are electronic, with no zero-point energy unless they say so. Against 9 binding energies of H, O and small molecules on Ru, Rh and Ir, derived from measurements, the mean absolute error was 0.33 eV (29% of the mean size) in rev-vdW-DF2, 0.49 (43%) in r²SCAN+rVV10, 0.33 (29%) in optB88-vdW and 0.29 (25%) in RPBE. In rev-vdW-DF2, all of them were too strong. RPBE's error is mostly that of NH₃ and two alkanes, which it binds too weakly or not at all. In rev-vdW-DF2, 7 differences between them of over 0.2 eV (0.61 on average) were 25% off, and 100% had the right sign. So rev-vdW-DF2 missed our pass mark (0.2 eV and 25%, with differences under 50% off and 85% right in sign). Trends between faces are barely tested. No measured case had a halogen, a precursor or a large ligand, or was on Mo or a compound."], "members": [{"member": "Co(0001)", "rev-vdW-DF2": -0.37, "r²SCAN+rVV10": -0.67, "optB88-vdW": -0.38, "RPBE": -0.56}, {"member": "CoAl(110)", "note": "HiPr-amd* had the program's warning on its electronic state: unconfirmed nonmagnetic state.", "rev-vdW-DF2": -0.65, "r²SCAN+rVV10": -0.68, "optB88-vdW": -0.63, "RPBE": -0.42}, {"member": "CoSi(100)", "rev-vdW-DF2": -0.31, "r²SCAN+rVV10": -0.23, "optB88-vdW": -0.37, "RPBE": -0.57}, {"member": "CoSi₂(110)", "rev-vdW-DF2": -0.16, "r²SCAN+rVV10": -0.2, "optB88-vdW": -0.15, "RPBE": -0.36}, {"member": "CoSi₂(111)", "rev-vdW-DF2": -0.23, "r²SCAN+rVV10": -0.52, "optB88-vdW": -0.15, "RPBE": 0.31}, {"member": "Cu(111)", "rev-vdW-DF2": 0.19, "r²SCAN+rVV10": -0.04, "optB88-vdW": 0.23, "RPBE": 0.55}, {"member": "NiAl(100)", "rev-vdW-DF2": -0.49, "r²SCAN+rVV10": -0.45, "optB88-vdW": -0.56, "RPBE": -0.81}, {"member": "NiAl(110)", "rev-vdW-DF2": -0.2, "r²SCAN+rVV10": -0.35, "optB88-vdW": -0.17, "RPBE": 0.3}, {"member": "NiSi(010)", "rev-vdW-DF2": -0.37, "r²SCAN+rVV10": -0.47, "optB88-vdW": -0.39, "RPBE": -0.47}, {"member": "NiSi(111)", "rev-vdW-DF2": -0.37, "r²SCAN+rVV10": -0.43, "optB88-vdW": -0.44, "RPBE": -0.4}, {"member": "NiSi₂(111)", "rev-vdW-DF2": -0.17, "r²SCAN+rVV10": -0.28, "optB88-vdW": -0.23, "RPBE": 0.0}, {"member": "Ni₂Al₃(10-11)", "rev-vdW-DF2": -0.6, "r²SCAN+rVV10": -0.61, "optB88-vdW": -0.68, "RPBE": -0.95}, {"member": "δ-Ni₂Si(100)", "rev-vdW-DF2": 0.02, "r²SCAN+rVV10": 0.03, "optB88-vdW": 0.0, "RPBE": 0.19}, {"member": "η₂-CuAl(001)", "rev-vdW-DF2": -0.42, "r²SCAN+rVV10": -0.45, "optB88-vdW": -0.46, "RPBE": -0.63}, {"member": "θ-CuAl₂(001)", "rev-vdW-DF2": -0.16, "r²SCAN+rVV10": -0.01, "optB88-vdW": -0.24, "RPBE": -0.58}, {"member": "θ-CuAl₂(101)", "rev-vdW-DF2": -0.39, "r²SCAN+rVV10": -0.42, "optB88-vdW": -0.44, "RPBE": 0.06}], "agreement": {"margin": 0.05, "all methods but RPBE": {"on_each_member's_sign": {"agree": 13, "disagree": 0, "too_close_to_tell": 3}, "on_each_pair's_order": {"agree": 78, "disagree": 17, "too_close_to_tell": 25}}, "all methods": {"on_each_member's_sign": {"agree": 9, "disagree": 3, "too_close_to_tell": 4}, "on_each_pair's_order": {"agree": 59, "disagree": 37, "too_close_to_tell": 24}}, "r²SCAN+rVV10 against rev-vdW-DF2": {"on_each_member's_sign": {"agree": 13, "disagree": 0, "too_close_to_tell": 3}, "on_each_pair's_order": {"agree": 83, "disagree": 9, "too_close_to_tell": 28}, "mean_difference": -0.0688, "mean_absolute_difference_as_percent_of_the_mean_size": 32.5, "mean_absolute_difference_in_changes_between_members_as_percent_of_their_mean_size": 58.0}, "optB88-vdW against rev-vdW-DF2": {"on_each_member's_sign": {"agree": 15, "disagree": 0, "too_close_to_tell": 1}, "on_each_pair's_order": {"agree": 97, "disagree": 2, "too_close_to_tell": 21}, "mean_difference": -0.0238, "mean_absolute_difference_as_percent_of_the_mean_size": 14.5, "mean_absolute_difference_in_changes_between_members_as_percent_of_their_mean_size": 22.8}, "RPBE against rev-vdW-DF2": {"on_each_member's_sign": {"agree": 11, "disagree": 3, "too_close_to_tell": 2}, "on_each_pair's_order": {"agree": 77, "disagree": 18, "too_close_to_tell": 25}, "mean_difference": 0.0213, "mean_absolute_difference_as_percent_of_the_mean_size": 88.2, "mean_absolute_difference_in_changes_between_members_as_percent_of_their_mean_size": 154.5}}}, {"quantity": "the barrier, as the rise from the reactants to the highest of them, the top and the products, in eV", "methods_and_checks": ["Plane-wave PAW DFT. rev-vdW-DF2 made the structures and vibrations, from starts that learned potentials proposed, and r²SCAN+rVV10, optB88-vdW and RPBE are single points on those structures. optB88-vdW is close kin to rev-vdW-DF2, so their agreement shows little, and RPBE has no dispersion, so it binds large fragments too weakly. A star marks what is adsorbed. Each fragment is alone in its cell on a clean face, where a film that grows is crowded and rough. Energies are electronic, with no zero-point energy unless they say so. Against 15 barriers of small molecules on Ru, Rh, Ir and NiAl, derived from measurements (three are those of functionals that match molecular beams, one of them RPBE), the mean absolute error was 0.41 eV (46% of the mean size) in rev-vdW-DF2, 0.50 (55%) in r²SCAN+rVV10, 0.35 (39%) in optB88-vdW and 0.16 (18%) in RPBE. On average rev-vdW-DF2 put the 7 from the gas 0.56 eV (77%) too low, the 5 splittings on the surface 0.29 eV (31%) too low and the 3 recombinations 0.28 eV (22%) too high. In rev-vdW-DF2, 29 differences between them of over 0.2 eV (0.87 on average) were 58% off, and 86% had the right sign. So rev-vdW-DF2 missed our pass mark (0.2 eV and 25%, with differences under 50% off and 85% right in sign). RPBE met it. Trends between faces are barely tested. No measured case had a halogen, a precursor or a large ligand, or was on Mo or a silicide."], "members": [{"member": "Co(0001)", "rev-vdW-DF2": 0.76, "r²SCAN+rVV10": 0.52, "optB88-vdW": 0.79, "RPBE": 0.65}, {"member": "CoAl(110)", "note": "HiPr-amd* had the program's warning on its electronic state: unconfirmed nonmagnetic state.", "rev-vdW-DF2": 0.66, "r²SCAN+rVV10": 0.69, "optB88-vdW": 0.69, "RPBE": 0.75}, {"member": "CoSi(100)", "rev-vdW-DF2": 0.63, "r²SCAN+rVV10": 0.74, "optB88-vdW": 0.63, "RPBE": 0.41}, {"member": "CoSi₂(110)", "rev-vdW-DF2": 0.72, "r²SCAN+rVV10": 0.77, "optB88-vdW": 0.77, "RPBE": 0.5}, {"member": "CoSi₂(111)", "rev-vdW-DF2": 0.88, "r²SCAN+rVV10": 0.91, "optB88-vdW": 0.9, "RPBE": 1.02}, {"member": "Cu(111)", "rev-vdW-DF2": 0.94, "r²SCAN+rVV10": 0.85, "optB88-vdW": 1.03, "RPBE": 1.33}, {"member": "NiAl(100)", "rev-vdW-DF2": 1.03, "r²SCAN+rVV10": 1.16, "optB88-vdW": 1.02, "RPBE": 1.09}, {"member": "NiAl(110)", "rev-vdW-DF2": 0.6, "r²SCAN+rVV10": 0.56, "optB88-vdW": 0.67, "RPBE": 1.07}, {"member": "NiSi(010)", "rev-vdW-DF2": 1.03, "r²SCAN+rVV10": 1.11, "optB88-vdW": 1.11, "RPBE": 1.27}, {"member": "NiSi(111)", "rev-vdW-DF2": 0.61, "r²SCAN+rVV10": 0.64, "optB88-vdW": 0.66, "RPBE": 0.71}, {"member": "NiSi₂(111)", "rev-vdW-DF2": 0.8, "r²SCAN+rVV10": 0.82, "optB88-vdW": 0.77, "RPBE": 0.87}, {"member": "Ni₂Al₃(10-11)", "rev-vdW-DF2": 1.01, "r²SCAN+rVV10": 1.1, "optB88-vdW": 1.03, "RPBE": 1.11}, {"member": "δ-Ni₂Si(100)", "rev-vdW-DF2": 1.13, "r²SCAN+rVV10": 1.12, "optB88-vdW": 1.21, "RPBE": 1.1}, {"member": "η₂-CuAl(001)", "rev-vdW-DF2": 0.97, "r²SCAN+rVV10": 0.99, "optB88-vdW": 1.08, "RPBE": 0.95}, {"member": "θ-CuAl₂(001)", "rev-vdW-DF2": 1.14, "r²SCAN+rVV10": 1.23, "optB88-vdW": 1.14, "RPBE": 1.23}, {"member": "θ-CuAl₂(101)", "rev-vdW-DF2": 0.77, "r²SCAN+rVV10": 0.97, "optB88-vdW": 0.74, "RPBE": 1.05}], "agreement": {"margin": 0.05, "all methods but RPBE": {"on_each_member's_sign": {"agree": 16, "disagree": 0}, "on_each_pair's_order": {"agree": 83, "disagree": 8, "too_close_to_tell": 29}}, "all methods": {"on_each_member's_sign": {"agree": 16, "disagree": 0}, "on_each_pair's_order": {"agree": 67, "disagree": 28, "too_close_to_tell": 25}}, "r²SCAN+rVV10 against rev-vdW-DF2": {"on_each_member's_sign": {"agree": 16, "disagree": 0}, "on_each_pair's_order": {"agree": 90, "disagree": 6, "too_close_to_tell": 24}, "mean_difference": 0.0313, "mean_absolute_difference_as_percent_of_the_mean_size": 9.2, "mean_absolute_difference_in_changes_between_members_as_percent_of_their_mean_size": 49.0}, "optB88-vdW against rev-vdW-DF2": {"on_each_member's_sign": {"agree": 16, "disagree": 0}, "on_each_pair's_order": {"agree": 96, "disagree": 1, "too_close_to_tell": 23}, "mean_difference": 0.035, "mean_absolute_difference_as_percent_of_the_mean_size": 5.1, "mean_absolute_difference_in_changes_between_members_as_percent_of_their_mean_size": 23.2}, "RPBE against rev-vdW-DF2": {"on_each_member's_sign": {"agree": 16, "disagree": 0}, "on_each_pair's_order": {"agree": 76, "disagree": 17, "too_close_to_tell": 27}, "mean_difference": 0.0894, "mean_absolute_difference_as_percent_of_the_mean_size": 19.2, "mean_absolute_difference_in_changes_between_members_as_percent_of_their_mean_size": 100.6}}}]}